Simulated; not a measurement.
{"formula": "Eu2SiN3", "space_group": "Cmce", "property": "surface energy and work function", "of": {"face": "(0 1 0)", "termination": "Eu, with N at 0.31 Å beneath it as cut"}, "method": {"name": "r²SCAN on a slab", "program": "dft", "known_error": "In our r²SCAN tests on four faces of Fe and Ni, work functions were 0.25 to 1.0 eV too low, and Fe's mean surface energy matched measurement; other magnets' are untested."}, "notes": ["Those differ slightly, which adds to the error of any difference between the runs, and can by itself fail a check.", "The slab was started in the crystal's magnetic order, and no other was tried at the face.", "Its f electrons can settle in other orbitals than the crystal's, which isn't checked directly. In our tests that moved a metal's surface energy by about 0.1 J/m², and made an oxide's far too high.", "The surface stress is rough: in our test on one face of a metal, it went from 0.8 to 1.9 N/m with the mesh and the thickness.", "The moments are sizes, for each element's outermost atoms, however deep those lie. Each is within a sphere whose radius is about 0.4 of its atom's shortest bond, so a change in that bond at the face changes the value by that alone.", "The cut breaks 25.4 Eu–Eu (3.47 to 3.85 Å) and 12.7 Eu–N (2.45 to 2.51 Å) bonds per nm², for the two new faces together.", "The slab is bare and stoichiometric. A learned potential (PET-OMat) chose its cut and starting positions, from which r²SCAN relaxed it. A reconstruction may have been missed, and no other thickness was tried.", "The remaining notes are on the crystal's structure and ground state.", "r²SCAN can make the volume of a compound of divalent Eu 5% too small.", "r²SCAN can choose the wrong magnetic order in a metal."], "caution": "The crystal's structure or ground state is in some doubt; see the notes after the results.", "values": {"surface_energy_J_per_m2": 0.98, "work_function_eV": 1.81, "tensile_surface_stress_averaged_over_directions_N_per_m": 2.3, "outer_atoms_move_out_from_slab_middle_A": {"Eu": -0.09}, "moment_within_spheres_of_topmost_atoms_μB": {"Eu": 6.48}, "their_moment_within_spheres_in_the_crystal_μB": {"Eu": 6.46}}, "structure": {"cell": {"a": 5.419, "b": 10.607, "c": 11.642}, "sites": [["Eu", "8f", 0, 0.0516, 0.1439], ["Eu", "8f", 0, 0.1408, 0.5757], ["Si", "8f", 0, 0.2429, 0.3353], ["N", "8e", 0.25, 0.2801, 0.25], ["N", "8f", 0, 0.0808, 0.3665], ["N", "8f", 0, 0.1587, 0.9551]], "relaxed_in": "r²SCAN", "starting_structure": "a measured one from the Crystallography Open Database", "slab": {"atoms": 48, "thickness_A": 10.6, "surface_cell": {"a": 5.42, "b": 11.64, "gamma": 90.0}}}, "ground_state": {"method": "r²SCAN", "program": "dft", "energy_above_hull_meV_per_atom": 0, "magnetic_order": "ferromagnetic"}, "notes_on_the_results": {"notes": ["The remaining notes are on the crystal's structure and ground state.", "Its Eu has a moment of about 6 μB, which marks it as trivalent, or nearly so. The real trivalent ion has no moment in its ground state, since its orbital moment, which is left out here, cancels its spin. r²SCAN also puts its one empty majority-spin 4f level at or just above the Fermi level, which closes any real gap or makes it far too narrow.", "r²SCAN puts europium's filled 4f states too high, which often closes a gap, and then makes its magnetic order unreliable. In that functional the crystal's electrons nearly fill whole bands, so the real one may well be a semiconductor."]}, "run_times": {"this_property": ["The learned potential PET-OMat, first guess at the structure, which DFT may not use (24 atoms): 10 s on 4 vCPUs (Intel Xeon).", "The learned potential PET-OMat, screening and relaxations of candidate slabs, 4 runs: from 65 s (at most 96 atoms, 1 face) to 9.7 min (at most 96 atoms, 13 faces) on 16 vCPUs (AMD EPYC), summing to 15 min.", "r²SCAN relaxation in a fixed cell, 2 runs (spin-polarised, cell with vacuum): 3.9 min (24 atoms, 49 k-points, 5 steps) and 17 min (48 atoms, 28 k-points, 6 steps) on 16 vCPUs (AMD EPYC).", "r²SCAN single point (48 atoms, 50 k-points, spin-polarised, cell with vacuum): 11 min on 16 vCPUs (AMD EPYC).", "r²SCAN single point, 2 runs (24 atoms, spin-polarised): 18 s (100 k-points, cell with vacuum) and 31 s (600 k-points) on one H100 GPU.", "r²SCAN single point (24 atoms, 650 k-points, spin-polarised): 7 s on one H100 GPU.", "r²SCAN single point (72 atoms, 50 k-points, spin-polarised, cell with vacuum): 5.7 min on 32 vCPUs (Intel Xeon).", "r²SCAN single point (24 atoms, 700 k-points, spin-polarised): 4.8 min on 16 vCPUs (AMD EPYC).", "r²SCAN relaxation in a fixed cell (72 atoms, 21 k-points, spin-polarised, cell with vacuum, 9 steps): 11 min on 16 vCPUs (AMD EPYC).", "Together these used 20 vCPU-hours and 56 s of an H100.", "These runs were for 3 cuts of its faces together."]}}